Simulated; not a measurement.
{"formula": "CsSCN", "space_group": "Pnma", "property": "point defect", "of": {"defect": "Sr on Cs's site"}, "method": {"name": "r²SCAN+rVV10 supercell at one k-point, searched from several starting structures in PBEsol, corrected for its size, and set against HSE06's band edges", "program": "VASP 6.6.1, with our DFT code for the band edges and the permittivity, and pydefect 0.10.1 for the correction"}, "notes": ["Charges from +1 to −3 were calculated, in a supercell of 48 atoms whose images lie 10.0 Å apart. There, at one mean-value k-point, away from Γ, VASP relaxed 19 defect structures with PBEsol, and then, with r²SCAN+rVV10, the best at each charge that the defect held. A relaxation stops, often at its first step in the second functional, once it is predicted to gain under 4 meV more in the first or 8 meV in the second, and that gain is counted. One that runs out of steps may have up to 50 meV left. The size correction (after Kumagai and Oba) uses a static permittivity of 4.4 to 5.7 by axis.", "This Sr has its usual valence at a charge of +1, so at −1 and −2 the last electrons may be trapped on the host's atoms beside it. Only the nearest neighbours are listed, so longer bonds may be left out.", "The remaining notes are on the crystal's structure and ground state.", "The gap in r²SCAN+rVV10 is typically 20 to 30% too narrow, by our tests."], "caution": "Some of these results are doubtful; see the notes after them.", "structure": {"cell": {"a": 7.885, "b": 6.186, "c": 8.346}, "sites": [["Cs", "4c", 0.1768, 0.25, 0.1094], ["C", "4c", 0.1697, 0.25, 0.5605], ["N", "4c", 0.2845, 0.25, 0.4698], ["S", "4c", 0.0153, 0.25, 0.6906]], "relaxed_in": "r²SCAN+rVV10", "starting_structure": "a calculated one from the Materials Project"}, "values": {"stable_charges": null, "transition_levels": null, "formation_energy_with_fermi_level_at_valence_band_top_eV": null, "formation_energy_with_fermi_level_in_mid_gap_eV": null}, "ground_state": {"method": "r²SCAN+rVV10", "program": "our DFT code", "energy_above_hull_meV_per_atom": 9, "magnetic_order": "none"}, "notes_on_the_results": {"notes": ["The band edges are HSE06's, by our DFT code, 5.4 eV apart. Aligned by the mean electrostatic potential, HSE06's valence-band top lies 0.42 eV below r²SCAN+rVV10's, and its conduction-band bottom 0.37 eV above r²SCAN+rVV10's, whose gap is 4.67 eV with the supercell's settings. Unless it is said below, a deep level stays put while those edges move, so its depth changes by that edge's shift.", "The defect's levels aren't settled, since at a charge of −3 the whole cell rearranged. Started from the same rearrangement, the perfect supercell gains nothing that matters in PBEsol, so the rearrangement is the defect's own, and reaches too far for this cell.", "The study goes on without counting those runs of the defect, so none of the numbers below is settled. That leaves no calculated state at a charge of −3, though one there may be stable. It may lie far lower, so any formation energy below may be far too high, and any charge beyond those that were calculated is a guess. As the Fermi level rises through the gap, the defect's charge goes from +1 to −1, then −2. (+1/−1) lies 3.62 eV above the valence-band top and 1.83 eV below the conduction-band bottom. It takes more than one electron at once (negative U), and there the charge 0 lies 0.47 eV higher. (−1/−2) lies 5.12 eV above the valence-band top and 0.32 eV below the conduction-band bottom. A missing state could only deepen the donor level.", "At a charge of +1, it has 4 N at 2.59 to 2.65 Å, 3 C at 3.13 to 3.52 Å and 3 S at 3.20 to 4.02 Å, where Cs had 4 N at 3.13 to 3.32 Å, 3 C at 3.35 to 3.76 Å and 6 S at 3.66 to 3.99 Å (of which 3 S are now 4.04 to 4.25 Å away), and lies 0.5 Å off the site, and one N atom has moved 1.0 Å towards the defect's site. At a charge of −1, it has 4 N at 2.45 to 2.64 Å, 2 S at 3.05 to 3.10 Å and 3 C at 3.21 to 3.38 Å, where Cs had 4 N at 3.13 to 3.32 Å, 3 C at 3.35 to 3.76 Å and 6 S at 3.66 to 3.99 Å (of which 4 S are now 4.41 to 4.52 Å away), and lies 1.1 Å off the site, and one C atom has moved 1.9 Å towards the defect's site. At a charge of −2, with one unpaired electron and 90% of the atoms' spin on one C, one N and one S, it has 4 N at 2.42 to 2.64 Å, 2 S at 3.07 to 3.17 Å and 3 C at 3.26 to 3.46 Å, where Cs had 4 N at 3.13 to 3.32 Å, 3 C at 3.35 to 3.76 Å and 6 S at 3.66 to 3.99 Å (of which 4 S are now 4.48 to 4.52 Å away), and lies 1.2 Å off the site, and one C atom has moved 1.9 Å towards the defect's site.", "Formation energy, not settled: 1.77 eV with the Fermi level in mid-gap (−0.96 eV at the valence-band top and 0.51 eV at the conduction-band bottom), with chemical potentials, counted from the elements at 0 K, of −4.31 eV for Sr and −1.65 eV for Cs, in equilibrium with elemental C, solid Cs₂S₂ (structure by analogy) and solid SrS from the Materials Project. By these energies the crystal can't form from N₂ at 1000 K and 1 bar (−1.03 eV for N), so the growth that needs the least of that gas is taken, whether or not it is the best. Where the energy is below zero, the defect would form until it had moved the Fermi level.", "At a charge of −1 the defect can capture a hole from the valence-band top, which frees 3.15 eV. Its luminescence isn't settled, since its levels aren't, so these numbers are only for information. The atoms then move, by 18.2 amu^½ Å in mass-weighted distance, and give 1.06 eV to phonons, so the emission peaks at 2.09 eV. Of that relaxation, 0.18 eV is the correction for the cell's size, mostly for the ions' polarisation beyond it. The motion and its forces are only those within the cell. By the forces that set off that motion, the phonons' mean energy is 12 meV, and so the Huang–Rhys factor is 85. That makes the band 0.27 eV wide at half its height in the cold, and 0.56 eV at 300 K. The two states' parabolas cross 1.0 eV up, which is the classical barrier to capture without light. Any error in HSE06's gap passes into these energies. This capture is at the level (0/−1), 3.15 eV above the valence-band top and 2.30 eV below the conduction-band bottom. That isn't among the levels above, since the state at a charge of 0 misses being stable by 0.47 eV where it comes nearest. In that state, with one unpaired electron and 91% of the atoms' spin on one N, one S and one C, it has 4 N at 2.66 to 2.70 Å, 3 S at 2.96 to 4.18 Å and 4 C at 3.05 to 3.74 Å, where Cs had 4 N at 3.13 to 3.32 Å, 3 C at 3.35 to 3.76 Å and 6 S at 3.66 to 3.99 Å (of which 3 S are now 4.22 to 4.46 Å away), and lies 0.9 Å off the site, and one N atom has moved 1.3 Å towards the defect's site.", "At a charge of −1 and −3 at least one starting structure didn't settle, or rearranged the whole cell, and is left out.", "These further numbers aren't settled. A state at a charge of −3 isn't counted, since the whole cell rearranged. If it is counted, then by r²SCAN+rVV10's own states, at +1, 0, −1, −2 and −3, (−1/−3) lies 0.94 eV below the conduction-band bottom."], "on_the_method": {"known_error": "Twenty donors' levels were 0.15 eV from measured ones on average, but the seven deeper than 0.1 eV were 0.4 off and the worst 1.4; formation energies were 0.5 eV off for Schottky and Frenkel pairs, nearly all in halides, and a like calculation of neutral oxygen vacancies was 0.8 eV off."}}, "run_times": {"this_property": ["Our DFT code, r²SCAN single point, 2 runs (16 atoms): 10 s (24 k-points) and 18 s (96 k-points) on 4 vCPUs (AMD EPYC).", "Our DFT code, r²SCAN single point with band energies (16 atoms, 24 k-points, bands at 36 k-points): 7 s on 16 vCPUs (AMD EPYC).", "Our DFT code, r²SCAN single point with band energies, 2 runs (16 atoms, 24 k-points): 9 s (bands at 7 k-points) and 11 s (bands at 12 k-points) on 4 vCPUs (AMD EPYC).", "Our DFT code, HSE06 single point with band energies (16 atoms, 3×3×3 k-mesh, bands at 2 k-points): 81 s on 16 vCPUs (AMD EPYC).", "Our DFT code, r²SCAN single point with band energies (16 atoms, 54 k-points, bands at 4 k-points): 15 s on 4 vCPUs (AMD EPYC).", "Our DFT code, r²SCAN DFPT Γ-point phonons, permittivity and Born charges with their ground state (16 atoms, 24 k-points, further k-points of its own for the field's response): 32 s on 16 vCPUs (AMD EPYC).", "pydefect, finite-size charge corrections, 24 runs: 2 to 3 s each on 4 vCPUs, summing to 53 s.", "Its runs, timed or not, include those on the perfect crystal, and any on an element, but not those behind its hull of competing phases."]}}